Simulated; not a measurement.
{"formula": "AuSb", "space_group": "Cmcm", "property": "optical response and colour of a metal", "method": {"name": "r²SCAN+rVV10", "program": "dft", "known_error": "In our tests on 21 metals, its reflectance near 633 nm missed the measured one by 4 percentage points in the median, but by 19 to 28 in copper, TiN and AuAl₂, and in an earlier test by 38 in VN."}, "notes": ["The spectrum is that of independent particles, without local fields or spin–orbit coupling. The free electrons' damping isn't calculated, but taken as 0.1 eV. The transitions between bands are smeared by 0.1 eV, and their lifetimes, which would smooth peaks and dips, are left out.", "r²SCAN+rVV10 puts the filled d bands of Au too high, so any transitions from them begin too low, in a true metal by some tenths of an eV.", "The lowest plasmon is taken as the first energy at which ε₁ rises through zero with an ε₂ under 2, or under 5 if that zero is sharp. The strongest peak of energy loss can lie far higher. Over 8 eV ε₁ often grazes zero, so the plasmon can be many eV wide, and another zero could have counted. Its energy hasn't been tested against measurement."], "caution": "The crystal's structure or ground state is in some doubt; see the notes after the results.", "values": {"unscreened_plasma_energy_of_free_electrons_eV": 6.84, "least_unscreened_plasma_energy_over_polarisations_eV": 4.38, "polarisation_of_plasmon_and_onset": "along a", "lowest_plasmon_eV": 11.07, "interband_onset_eV": null, "reflectance_percent": {"450 nm": 65, "550 nm": 66, "633 nm": 68, "650 nm": 68}, "permittivity_at_633_nm": {"ε1": -13, "ε2": 17}, "interband_ε2": {"0.5 eV": 60, "0.75 eV": 43, "1 eV": 37, "1.25 eV": 29, "1.5 eV": 23, "2 eV": 16, "3 eV": 12, "5 eV": 5.7}, "plasmonic_quality_−ε1/ε2_at_633_nm": 0.73, "colour_CIELAB": {"L*": 85, "a*": 1, "b*": 1, "C*": 2}, "sunlight_absorbed_by_an_opaque_piece_percent": 30, "daylight_through_a_10_nm_film_percent": 22, "width_of_hyperbolic_range_eV": 0.0, "absorption_of_a_small_sphere_in_water_um2_per_um3": {"400 to 700 nm": 12, "700 to 1350 nm": 3.9}, "mean_interband_ε2_from_800_to_2500_nm": 37}, "structure": {"cell": {"a": 5.491, "b": 7.608, "c": 4.545}, "sites": [["Au", "4c", 0, 0.1062, 0.25], ["Sb", "4c", 0, 0.6948, 0.25]], "relaxed_in": "r²SCAN+rVV10", "starting_structure": "a calculated one from the Alexandria database"}, "ground_state": {"method": "r²SCAN+rVV10", "program": "dft", "energy_above_hull_meV_per_atom": 58, "magnetic_order": "none"}, "notes_on_the_results": {"notes": ["A reflectance is a flat surface's at normal incidence, and the colour is that of its mirror reflection in daylight. They and ε are means over polarisations. The film is free-standing, and the sunlight is AM1.5G. The sphere is far smaller than the wavelength, and a value for a range is a mean over photon energy.", "The crystal is so anisotropic that the film is calculated from the whole tensor of ε, and not from its mean. The film's value is the daylight that passes through flat grains which are much wider than the wavelength, averaged over all their orientations, for unpolarised light that falls face on. A single crystal 10 nm thick would pass 18 to 25%, depending on its orientation. A film whose grains are far smaller than its thickness would pass 23%, by Bruggeman's effective medium. We haven't tested either model of the grains against a measured film, and grains of a size between them can give a value outside both.", "The free electrons' plasma energy is 6.84 eV (8.6 along a, 4.4 along b and 6.8 along c). The plasmon is given for light polarised along a, where the crystal conducts best. With the transitions between bands, the lowest plasmon lies at 11.07 eV, where that polarisation's ε₁ rises through zero and ε₂, with the free electrons' part, is 1.4.", "For light polarised along a, the ε₂ of the transitions between bands is already over 1 at 0.3 eV, the lowest energy that is looked at, so no onset is given. A clear window, in which it stays under 1 just above the plasmon, is looked for only where the plasmon lies under 5 eV.", "At 633 nm, by axis, ε is −32 + 10i along a, 2.7 + 18i along b and −8.0 + 23i along c. Depending on the polarisation, it reflects 90% along a, 50% along b and 63% along c, a contrast of 40 points.", "The absorption of a small sphere of it in water has no strong, clear peak between 0.5 and 5 eV, but rises to 95 μm² per μm³ by 5 eV. The sphere's plasmon needs ε₁ near −3.5 and a small ε₂.", "From 1.07 eV to 2.85 eV, ε₁ is negative for one polarisation and positive for another. But to count as hyperbolic it has to be larger in size than ε₂ in both, and no such range is 0.05 eV wide. Within that stretch it comes nearest at 2.56 eV, where ε is −16 + 5.6i along a, 5.7 + 16i along b and −6.2 + 17i along c.", "The remaining notes are on the crystal's structure and ground state.", "Another structure of this formula, one from Alexandria in space group Fm-3m, lies 26 meV per atom below the crystal."]}, "run_times": {"this_property": ["r²SCAN+rVV10 single point with independent-particle optics (4 atoms, 640 k-points, 320-point k-mesh for the optics, 64 bands, k·p interpolation between the k-points): 81 s on 4 vCPUs (Intel Xeon)."]}}